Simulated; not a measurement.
{"formula": "Rb3Ca2PaSe6", "space_group": "C2/m", "property": "spin–orbit splittings at the band edges", "method": {"name": "r²SCAN with spin–orbit coupling", "program": "dft", "known_error": "In our tests on 11 semiconductors with no atom heavier than tellurium, r²SCAN's split-off energies were typically 5% under the measured ones (in Carrier and Wei, arXiv:cond-mat/0403409), while its gaps are usually too narrow, and its spin splittings have had only one test against measurement (Sakano et al., arXiv:1205.3005)."}, "notes": ["The bands, and so the gap, were made self-consistent with spin–orbit coupling, with no atom moved.", "The crystal has an inversion, which with time reversal keeps every level twofold, so no band's spins are split.", "Coordinates of k are in the reciprocal axes of the conventional cell.", "The remaining notes are on the crystal's structure and ground state.", "Few compounds of Pa have been made, so a missing competing phase is likelier than usual.", "The gap in r²SCAN+rVV10 is typically 20 to 30% too narrow, by our tests.", "With spin–orbit coupling a gap in r²SCAN+rVV10 is usually too narrow, so it needn't be nearer the real one than the gap without."], "structure": {"cell": {"a": 7.386, "b": 12.78, "c": 8.236, "beta": 107.31}, "sites": [["Rb", "2a", 0, 0, 0], ["Rb", "4g", 0, 0.3268, 0], ["Ca", "4h", 0, 0.166, 0.5], ["Pa", "2d", 0, 0.5, 0.5], ["Se", "4i", 0.2529, 0, 0.7002], ["Se", "8j", 0.2233, 0.3425, 0.6975]], "relaxed_in": "r²SCAN+rVV10", "starting_structure": "a calculated one from the Alexandria database"}, "values": {"r²SCAN_gap_without_the_coupling_eV": 2.07, "r²SCAN_gap_with_the_coupling_eV": 1.92, "valence_top_at": "near k = (0.1, 0.98, 0.33)", "conduction_bottom_at": "zone-boundary point k = (0, 0, 0.5)", "valence_spin_splitting_meV": 0, "valence_spin_splitting_coefficient_α_eV_Å": 0, "conduction_spin_splitting_meV": 0, "conduction_spin_splitting_coefficient_α_eV_Å": 0}, "ground_state": {"method": "r²SCAN+rVV10", "program": "dft", "energy_above_hull_meV_per_atom": 0, "magnetic_order": "none"}, "notes_on_the_results": {"notes": ["Without the coupling, neither edge is a threefold level that lies clear of the other bands, so no split-off energy is given."]}, "run_times": {"this_property": ["r²SCAN single point, 2 runs (12 atoms): 20 s (3×3×3 k-mesh) and 65 s (5×5×5 k-mesh) on 4 vCPUs (Intel Xeon).", "r²SCAN single point with band energies, 2 runs (12 atoms, 3×3×3 k-mesh): 15 s (bands at 46 k-points) and 18 s (bands at 78 k-points) on 16 vCPUs (Intel Xeon).", "r²SCAN+SOC single point with band energies (12 atoms, 3×3×3 k-mesh, with a search for the band edges over many further k-points): 10 s on 16 vCPUs (AMD EPYC).", "Together these used 17 vCPU-minutes."]}}